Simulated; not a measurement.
{"formula": "Sr2HfVO6", "space_group": "C2/m", "property": "infrared spectrum", "method": {"name": "r²SCAN+U (U = 1 eV on V), from the harmonic vibrations at Γ and the Born charges, with those charges from Berry phases, and with the electronic permittivity in HSE06", "program": "dft", "known_error": "In our tests of r²SCAN on 200 measured infrared and Raman lines of 41 crystals, half of the frequencies were within 1.6% and nine in ten within 7%, soft ones worst, but no intensity was compared with a measurement; none of those tests was on a magnet."}, "notes": ["In our tests HSE06's electronic permittivity was 5% below the measured one in MnO, and 7 to 25% below PBEsol+U's in four oxides.", "By symmetry, the optical modes are 6Ag + 6Bg, seen in Raman spectra alone; and 5Au + 10Bu, seen in infrared spectra alone.", "Only a few kinds of bond are examined in naming a mode's motion, so it may also stretch others.", "The magnetic order has less symmetry than the atoms, and the modes are averaged over its domains, so any splitting that it causes is left out.", "The lines are at their harmonic, transverse frequencies. Stability away from Γ wasn't calculated. Intensities are areas, averaged over directions and for a mole of the formula as it's written. A relative one has the largest as 100, and is null where symmetry forbids the line. Brackets give the direction of the field that is absorbed. Only the main shares of the kinetic energy are given.", "The values leave out spin–orbit coupling.", "The remaining notes are on the crystal's structure and ground state.", "r²SCAN+U can choose the wrong magnetic order, or give one to a crystal that really has none.", "A U can give moments to a compound with one d electron that really has none, as it does the metal SrVO₃, and VO₂, whose ions really pair."], "caution": "Some of these results are doubtful; see the notes after them.", "values": {"infrared_active_lines": 15, "strongest_line_cm-1": 161, "its_intensity_km_per_mol": 2257, "total_intensity_km_per_mol": 14968, "highest_polar_longitudinal_frequency_cm-1": 801, "lines": [{"frequency_cm-1": 25, "symmetry": "Bg", "relative_intensity": null, "raman_active": true, "kinetic_energy": "O 94%"}, {"frequency_cm-1": 58, "symmetry": "Bg", "relative_intensity": null, "raman_active": true, "kinetic_energy": "O 92%"}, {"frequency_cm-1": 124, "symmetry": "Bu (⊥ b)", "relative_intensity": 50, "raman_active": false, "kinetic_energy": "Sr 57%, O 35%"}, {"frequency_cm-1": 134, "symmetry": "Bu (⊥ b)", "relative_intensity": 17, "raman_active": false, "kinetic_energy": "Sr 63%, Hf 19%, O 16%"}, {"frequency_cm-1": 137, "symmetry": "Bg", "relative_intensity": null, "raman_active": true, "kinetic_energy": "Sr 93%"}, {"frequency_cm-1": 139, "symmetry": "Bg", "relative_intensity": null, "raman_active": true, "kinetic_energy": "Sr 92%"}, {"frequency_cm-1": 143, "symmetry": "Ag", "relative_intensity": null, "raman_active": true, "kinetic_energy": "Sr 99%"}, {"frequency_cm-1": 155, "symmetry": "Au (∥ b)", "relative_intensity": 9, "raman_active": false, "kinetic_energy": "Sr 65%, Hf 22%"}, {"frequency_cm-1": 161, "symmetry": "Bu (⊥ b)", "relative_intensity": 100, "raman_active": false, "kinetic_energy": "O 44%, Hf 41%"}, {"frequency_cm-1": 179, "symmetry": "Ag", "relative_intensity": null, "raman_active": true, "kinetic_energy": "O 100%"}, {"frequency_cm-1": 203, "symmetry": "Bu (⊥ b)", "relative_intensity": 81, "raman_active": false, "kinetic_energy": "O 70%, Hf 25%"}, {"frequency_cm-1": 219, "symmetry": "Au (∥ b)", "relative_intensity": 97, "raman_active": false, "kinetic_energy": "O 75%, Hf 24%"}, {"frequency_cm-1": 249, "symmetry": "Bu (⊥ b)", "relative_intensity": 3, "raman_active": false, "kinetic_energy": "O 98%"}, {"frequency_cm-1": 264, "symmetry": "Bu (⊥ b)", "relative_intensity": 8, "raman_active": false, "kinetic_energy": "O 79%, Hf 16%"}, {"frequency_cm-1": 282, "symmetry": "Au (∥ b)", "relative_intensity": 2, "raman_active": false, "kinetic_energy": "O 76%"}, {"frequency_cm-1": 351, "symmetry": "Au (∥ b)", "relative_intensity": 43, "raman_active": false, "kinetic_energy": "V 73%, O 22%", "motion": "stretches V–O"}, {"frequency_cm-1": 352, "symmetry": "Bu (⊥ b)", "relative_intensity": 41, "raman_active": false, "kinetic_energy": "V 78%, O 15%", "motion": "stretches V–O"}, {"frequency_cm-1": 374, "symmetry": "Bu (⊥ b)", "relative_intensity": 35, "raman_active": false, "kinetic_energy": "V 80%"}, {"frequency_cm-1": 401, "symmetry": "Ag", "relative_intensity": null, "raman_active": true, "kinetic_energy": "O 99%"}, {"frequency_cm-1": 407, "symmetry": "Bg", "relative_intensity": null, "raman_active": true, "kinetic_energy": "O 99%"}, {"frequency_cm-1": 416, "symmetry": "Bg", "relative_intensity": null, "raman_active": true, "kinetic_energy": "O 99%"}, {"frequency_cm-1": 536, "symmetry": "Bu (⊥ b)", "relative_intensity": 54, "raman_active": false, "kinetic_energy": "O 99%", "motion": "stretches V–O"}, {"frequency_cm-1": 541, "symmetry": "Ag", "relative_intensity": null, "raman_active": true, "kinetic_energy": "O 100%", "motion": "stretches V–O"}, {"frequency_cm-1": 545, "symmetry": "Au (∥ b)", "relative_intensity": 51, "raman_active": false, "kinetic_energy": "O 99%", "motion": "stretches V–O"}, {"frequency_cm-1": 546, "symmetry": "Bu (⊥ b)", "relative_intensity": 74, "raman_active": false, "kinetic_energy": "O 99%", "motion": "stretches V–O"}, {"frequency_cm-1": 583, "symmetry": "Ag", "relative_intensity": null, "raman_active": true, "kinetic_energy": "O 100%", "motion": "stretches V–O"}, {"frequency_cm-1": 831, "symmetry": "Ag", "relative_intensity": null, "raman_active": true, "kinetic_energy": "O 100%", "motion": "stretches V–O"}]}, "structure": {"cell": {"a": 7.81, "b": 8.077, "c": 5.576, "beta": 134.39}, "sites": [["Sr", "4g", 0, 0.2492, 0], ["Hf", "2c", 0, 0, 0.5], ["V", "2d", 0, 0.5, 0.5], ["O", "4h", 0, 0.2549, 0.5], ["O", "4i", 0.2183, 0, 0.0109], ["O", "4i", 0.3004, 0, 0.5739]], "relaxed_in": "r²SCAN+U (U = 1 eV on V)", "starting_structure": "a calculated one from the Alexandria database"}, "ground_state": {"method": "r²SCAN+U", "program": "dft", "energy_above_hull_meV_per_atom": 22, "magnetic_order": "antiferromagnetic"}, "notes_on_the_results": {"notes": ["The second strongest line, at 219 cm⁻¹, is 97% as strong as the strongest, so a small error could make them change places.", "The Born charges, as means over directions and each element's atoms, are 2.52 for Sr, 6.39 for Hf, 6.02 for V and −2.91 for O. A line's dipole needn't follow from the mean Born charges, since their principal values run from −5.46 to −1.72 for O.", "The lowest vibration at Γ, at 25 cm⁻¹, is too near zero to tell whether the crystal would distort.", "The remaining notes are on the crystal's structure and ground state.", "The crystal's relaxation began in space group P-1 with 10 atoms in the primitive cell, and ended within 0.03 Å of the higher symmetry of space group C2/m."]}, "run_times": {"this_property": ["r²SCAN+U finite-difference Γ-point phonons with their ground state (20 atoms, 96 k-points, spin-polarised): 25 min on 16 vCPUs (AMD EPYC).", "r²SCAN+U single point with Berry-phase polarisation, 31 runs (20 atoms, 245 k-points, spin-polarised): 65 s to 2.6 min each on 16 vCPUs, summing to 49 min.", "HSE06 single point (20 atoms, 36 k-points, spin-polarised): 33 min on 16 vCPUs (AMD EPYC).", "HSE06 DFPT permittivity and Born charges with their ground state (20 atoms, 36 k-points, further k-points of its own for the field's response, spin-polarised): 11 min on 32 vCPUs (AMD EPYC).", "Together these used 34 vCPU-hours."]}}